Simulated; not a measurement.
{"formula": "Pb2NbO2(SeO3)2Cl", "space_group": "P2_1", "property": "an insulator's gap by self-consistent GW, with excitons in the screening", "method": {"name": "QSGW with the vertex, starting from the crystal as relaxed in r²SCAN", "program": "VASP 6.6.1; our DFT code", "as_run": ["QSGW with the vertex, by VASP on top of our DFT code's G₀W₀, on the structure that r²SCAN relaxed in our DFT code, without spin–orbit coupling or phonons. Starting from HSE06, the levels and orbitals are iterated in both G and the screening, first plainly and then with the attraction between electrons and holes in the screening."], "by_quantity": ["band gap, least direct gap: QSGW with the vertex"], "in_general": "Quasiparticle self-consistent GW, with a vertex that adds the attraction between electrons and holes to its screening, and so removes most of plain QSGW's excess. A like method missed measured gaps by 0.3 eV on average over 101 crystals (Großmann and colleagues, 2025). Spin–orbit coupling and phonons, which both narrow gaps, are left out. Our DFT code calculates the first step and VASP the further cycles. Our own scripts extrapolate the first step in plane waves and k-points, add the cycles' change, corrected for their coarse mesh, and interpolate onto denser bands.", "caveats": ["The vertex's step is from 2 k-points, with 100 filled bands and 50 empty ones. The numerical error is about ±0.39 eV, its largest part from the vertex's bands and cycles."]}, "notes": ["QSGW with the vertex, by VASP on top of our DFT code's G₀W₀, on the structure that r²SCAN relaxed in our DFT code, without spin–orbit coupling or phonons. Starting from HSE06, the levels and orbitals are iterated in both G and the screening, first plainly and then with the attraction between electrons and holes in the screening.", "The attraction between electrons and holes makes the electrons screen more strongly, and that is what narrows the gap."], "values": {"band_gap_by_QSGW_with_the_vertex_in_eV": 4.66, "least_direct_gap_by_QSGW_with_the_vertex_in_eV": 4.87}, "structure": {"cell": {"a": 8.656, "b": 5.429, "c": 10.803, "beta": 112.31}, "sites": [["Pb", "2a", 0.1837, 0, 0.202], ["Pb", "2a", 0.3122, 0.4523, 0.5213], ["Nb", "2a", 0.342, 0.4465, 0.9302], ["Se", "2a", 0.1142, 0.9479, 0.7932], ["Se", "2a", 0.483, 0.4443, 0.2715], ["Cl", "2a", 0.1421, 0.9306, 0.4523], ["O", "2a", 0.0918, 0.3998, 0.2654], ["O", "2a", 0.1262, 0.2184, 0.8807], ["O", "2a", 0.1759, 0.7344, 0.923], ["O", "2a", 0.3185, 0.3815, 0.1267], ["O", "2a", 0.3289, 0.505, 0.7648], ["O", "2a", 0.421, 0.6967, 0.3339], ["O", "2a", 0.4383, 0.2198, 0.3672], ["O", "2a", 0.4695, 0.1415, 0.9637]], "relaxed_in": "r²SCAN", "starting_structure": "a measured one from the Crystallography Open Database"}, "notes_on_the_results": {"notes": ["Band gap by QSGW with the vertex: 4.66 eV, indirect, from the zone-boundary point k = (0, 0.5, 0.5) to Γ. The least direct gap is 4.87 eV, at the zone-boundary point k = (0, 0, 0.5). Here k is in the reciprocal axes of the conventional cell.", "Between the two edge states HSE06 gives a gap of 3.60 eV, one step of GW from it gives 4.75, QSGW gives 5.00 and QSGW with the vertex gives 4.66.", "Spin–orbit coupling changes r²SCAN's gap by under 0.02 eV, which isn't included."], "on_the_method": {"uncertainty_of_the_calculation": {"band gap": "0.39 eV"}}}, "run_times": {"this_calculation": ["Our DFT code, G₀W₀@HSE06 quasiparticle energies with their ground state (28 atoms, 4 k-points, 1,194 bands, 100 eV screening cutoff): 48 s on 16 vCPUs (AMD EPYC).", "Our DFT code, G₀W₀@HSE06 quasiparticle energies with their ground state (28 atoms, 16 k-points, 1,194 bands, 100 eV screening cutoff): 90 s on 60 vCPUs (AMD EPYC).", "Our DFT code, G₀W₀@r²SCAN quasiparticle energies with their ground state, 2 runs (28 atoms, 2 k-points): 22 s (1,194 bands, 100 eV screening cutoff) and 43 s (1,291 bands, 105 eV screening cutoff) on 4 vCPUs (AMD EPYC).", "Our DFT code, G₀W₀@r²SCAN quasiparticle energies with their ground state (28 atoms, 2 k-points, 2,404 bands, 165 eV screening cutoff): 66 s on 16 vCPUs (Intel Xeon).", "Our DFT code, G₀W₀@r²SCAN quasiparticle energies with their ground state (28 atoms, 2 k-points, 4,615 bands, 260 eV screening cutoff): 90 s on 60 vCPUs (AMD EPYC).", "Our DFT code, r²SCAN single point with band energies, 2 runs (28 atoms, 24 k-points): 16 s (bands at 3 k-points) and 17 s (bands at 2 k-points) on 4 vCPUs (AMD EPYC).", "Our DFT code, r²SCAN+SOC single point with band energies (28 atoms, 24 k-points, with a search for the band edges over many further k-points): 89 s on 16 vCPUs (Intel Xeon)."]}}